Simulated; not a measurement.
{"material": "amorphous SiO₂/largely crystalline HfO₂ with an oxide layer of 75% Al and 25% Pb", "family": "dipole layers between amorphous silica and largely crystalline hafnia", "design": {"dopant": "Pb", "codopant": "Al", "share": 75}, "added_cations_1e14_per_cm2": {"Al": 5.44, "Pb": 1.81}, "method": "Learned potentials made this structure. NEP89 quenched the two films, and PET-MAD relaxed them, and then, with every mass set to 25 u, melted the middle of the stack at 5000 K, held it at 3200 K for 4.5 ps, cooled it to 1400 K in 9 ps and then to 100 K, and relaxed it. r²SCAN at 500 eV (PAW, Γ point, dipole correction) then relaxed it for up to 12 steps, towards 0.12 eV/Å. Atoms tagged 0 stayed where the potentials put them, and those tagged 2 moved as one body. The undoped stacks' and crystalline oxides' values were calculated beforehand in the DFT code, with the same PAW files. A threshold shift is the vacuum step of a blank, which is the same stack with a layer of HfO₂, less this stack's.", "check_against_measurements": "This method missed its check: for six elements, differences between mean shifts were 0.32 V off, where 0.25 was allowed and predicting no change gives 0.44. That supports a large change's direction, and not its size. The other quantities are unchecked. Measured with Al alone, in other stacks: +40 mV for each 10¹⁴/cm² (Suarez-Segovia et al., IEEE Electron Device Letters), and +0.12 V for 0.56 nm of its oxide (Zheng et al., IEEE Transactions on Electron Devices, 2022). No measured shift was compared for Pb.", "limits": "There is no silicon channel, gate metal or fixed charge, and the layer was put at the interface by hand. The potentials have no explicit long-range electrostatics. PET-MAD's energies favour large dipoles more than r²SCAN's do, so it probably exaggerates differences between layers. The slab's free faces can set its gap. The melt's height is fixed by an assumed volume for each oxide, which the added thickness mostly repeats.", "note": "This is one small glass. Its step scatters from glass to glass by 0.6 to 1.2 V, depending on the layer, so only the mean of many is a prediction. A state's shares are as the DFT code divides it among the atoms, and another division would give other shares.", "zero_of_the_shifts": "The blank only adds HfO₂ to HfO₂, which should shift nothing, yet its vacuum step lies 0.26 ± 0.05 V from that of the stack with no layer, for an unknown cause. So the zero of these shifts is unsure by about that much, and those from the blank were mostly more negative than the measured ones. This layer's mean shift is negative from the blank and positive from the stack with no layer, so the calculation doesn't show which way it moves a threshold.", "threshold_shift_of_all_cells_V": {"mean": -0.208, "standard_error": 0.081, "cells": 128, "mean_from_the_stack_with_no_layer": 0.057}, "r2SCAN": {"vacuum_step_hafnia_less_silica_eV": -1.047, "slab_gap_eV": 3.88, "highest_filled_state_shares": {"Si": 0.0, "O": 0.93, "Hf": 0.01, "Al": 0.04, "Pb": 0.01}, "lowest_empty_state_shares": {"Si": 0.0, "O": 0.4, "Hf": 0.6, "Al": 0.0, "Pb": 0.0}, "threshold_shift_V": -0.349, "largest_force_left_eV_per_angstrom": 0.12, "dopants": {"Al": {"effective_coordination_number": 4.05, "oxygen_bond_angstrom": 1.774, "share_of_its_oxygens_on_Si": 0.32, "share_of_its_oxygens_on_Hf": 0.59}, "Pb": {"effective_coordination_number": 5.53, "oxygen_bond_angstrom": 2.531, "share_of_its_oxygens_on_Si": 0.47, "share_of_its_oxygens_on_Hf": 0.47}}, "Si_O_Si_bridges": 44, "oxygens_on_one_Si": 8, "O_O_bonds": 0}, "structure_from_the_learned_potentials": {"cell_angstrom": [10.5, 10.5, 29.0], "elements": "Si O O Si O O O O O O O O O O Si O O O O Si O Si O Si O O O Si O O Si O Si Si O O O O O Si O O Si Si Si Si Si O O O O O O Si Si O O O Si Si Si Si O O O O O O Si Si O O O O Hf O O Hf Hf O O Hf O O O O O Hf Hf O O Hf Hf O O Hf O O O O O Hf O O O Hf Hf Hf O O Hf O O O Hf O O O O O O O O Hf O Hf Hf Hf Hf O O O O O O O O Hf Hf Hf Hf O O O O O O Al O Al Al Pb O O Al O O O O Al O Pb Al", "tags": "1001111100110100100000001010110110011001000101000001100100111100111110012212212222211111122211212111212122211212122211221122112121112212122211111111111111111111111", "positions_angstrom": [[5.722, 5.41, 10.013], [6.033, 1.217, 6.462], [3.886, 8.082, 8.778], [3.012, 3.292, 13.573], [9.353, 4.062, 11.933], [0.158, 7.789, 14.766], [10.026, 0.637, 9.869], [6.285, 5.466, 12.807], [4.447, 2.524, 8.189], [1.002, 2.716, 5.425], [1.948, 4.033, 12.588], [4.619, 3.642, 13.378], [8.086, 0.843, 8.148], [1.586, 8.033, 10.013], [3.244, 1.565, 8.718], [6.092, 9.52, 7.994], [4.943, 4.225, 10.799], [9.304, 9.105, 8.197], [6.905, 5.936, 6.191], [1.547, 9.244, 6.029], [5.449, 5.414, 8.441], [9.769, 4.477, 8.658], [0.288, 3.91, 7.558], [2.596, 6.413, 6.152], [6.612, 0.072, 12.517], [10.462, 9.365, 5.75], [7.948, 9.72, 10.329], [6.982, 0.121, 7.164], [0.33, 6.218, 12.483], [7.337, 5.226, 10.355], [2.14, 1.703, 6.04], [6.968, 3.095, 11.796], [5.786, 6.956, 12.305], [4.805, 9.402, 8.965], [7.857, 9.764, 6.096], [8.798, 3.378, 9.453], [5.194, 6.46, 16.159], [8.753, 5.523, 7.968], [1.642, 5.239, 5.554], [2.483, 1.264, 11.607], [5.622, 3.816, 6.289], [9.032, 7.354, 6.133], [8.516, 5.862, 6.404], [7.951, 0.374, 13.425], [4.952, 2.414, 6.638], [10.227, 0.542, 11.487], [9.152, 8.893, 6.562], [4.192, 6.049, 6.132], [2.104, 0.169, 5.488], [2.278, 7.878, 5.447], [9.487, 4.816, 5.543], [2.948, 2.003, 10.232], [0.219, 9.478, 11.709], [5.515, 5.344, 6.805], [2.284, 7.912, 8.529], [5.344, 9.539, 10.474], [2.138, 6.531, 7.707], [2.01, 1.713, 7.676], [8.85, 10.346, 9.15], [1.76, 8.884, 11.459], [8.15, 3.849, 10.913], [5.681, 4.019, 12.251], [3.814, 0.082, 8.556], [1.738, 9.137, 7.632], [0.148, 5.138, 9.909], [8.998, 1.053, 12.363], [5.192, 6.735, 10.782], [2.694, 10.19, 11.263], [6.698, 9.478, 11.344], [0.465, 4.179, 5.968], [3.65, 2.209, 5.69], [7.026, 7.982, 11.926], [7.273, 10.051, 23.508], [2.026, 3.04, 23.526], [7.458, 8.29, 19.522], [2.026, 10.044, 23.514], [4.469, 6.537, 23.575], [2.091, 8.108, 19.438], [5.898, 3.04, 22.034], [9.713, 3.044, 23.572], [7.273, 3.047, 23.502], [0.653, 10.045, 22.042], [9.715, 6.547, 23.566], [6.228, 3.02, 19.746], [6.136, 10.084, 19.844], [6.315, 8.205, 17.925], [1.219, 5.066, 17.497], [4.886, 6.614, 18.258], [7.692, 4.649, 19.513], [2.025, 6.547, 23.524], [4.469, 3.035, 23.57], [0.655, 3.046, 22.051], [2.288, 4.792, 19.329], [0.865, 3.17, 19.865], [10.038, 4.795, 21.756], [5.075, 9.882, 17.641], [2.062, 8.292, 21.562], [1.229, 10.015, 19.844], [3.691, 8.405, 18.243], [3.366, 3.095, 19.408], [7.31, 8.294, 21.557], [7.045, 5.527, 16.039], [10.036, 8.296, 21.75], [8.665, 6.672, 19.36], [2.065, 4.797, 21.569], [8.568, 8.295, 23.139], [3.317, 1.287, 23.147], [2.214, 1.43, 19.431], [0.575, 8.25, 18.034], [7.311, 4.802, 21.553], [10.164, 10.138, 18.116], [4.468, 10.037, 23.572], [0.865, 6.431, 19.85], [9.714, 10.045, 23.565], [8.564, 1.295, 23.136], [7.308, 1.296, 21.55], [8.766, 1.718, 17.699], [6.121, 6.638, 19.98], [10.037, 1.298, 21.752], [4.782, 1.288, 21.751], [0.672, 1.444, 18.109], [8.698, 2.805, 19.962], [4.787, 4.791, 21.759], [3.317, 8.287, 23.148], [6.406, 1.031, 17.488], [8.896, 8.242, 15.219], [8.565, 4.795, 23.139], [10.159, 6.291, 17.98], [5.899, 10.041, 22.04], [3.395, 6.437, 19.72], [3.103, 1.734, 13.008], [9.003, 9.522, 16.714], [2.061, 1.3, 21.562], [4.785, 8.289, 21.757], [3.609, 5.052, 17.593], [7.275, 6.546, 23.518], [0.906, 1.574, 11.779], [0.656, 6.546, 22.047], [5.904, 6.541, 22.045], [3.32, 4.788, 23.152], [7.388, 1.309, 19.39], [9.335, 4.43, 18.283], [6.491, 5.184, 17.966], [7.19, 3.565, 15.949], [3.592, 0.675, 18.227], [8.602, 9.45, 13.728], [2.313, 6.185, 14.951], [1.348, 6.993, 13.783], [8.737, 10.006, 19.475], [7.593, 1.886, 16.312], [5.401, 7.838, 15.012], [4.722, 2.926, 17.534], [2.744, 3.486, 15.178], [4.857, 7.649, 13.378], [0.505, 4.628, 11.757], [7.125, 7.267, 14.835], [7.694, 1.178, 14.764], [5.049, 9.355, 15.802], [2.222, 8.022, 12.67], [9.966, 2.792, 18.681], [8.822, 6.417, 16.505], [9.514, 7.138, 10.931], [2.483, 4.99, 16.118]]}, "structure_after_r2SCAN": {"cell_angstrom": [10.5, 10.5, 29.0], "elements": "Si O O Si O O O O O O O O O O Si O O O O Si O Si O Si O O O Si O O Si O Si Si O O O O O Si O O Si Si Si Si Si O O O O O O Si Si O O O Si Si Si Si O O O O O O Si Si O O O O Hf O O Hf Hf O O Hf O O O O O Hf Hf O O Hf Hf O O Hf O O O O O Hf O O O Hf Hf Hf O O Hf O O O Hf O O O O O O O O Hf O Hf Hf Hf Hf O O O O O O O O Hf Hf Hf Hf O O O O O O Al O Al Al Pb O O Al O O O O Al O Pb Al", "tags": "1001111100110100100000001010110110011001000101000001100100111100111110012212212222211111122211212111212122211212122211221122112121112212122211111111111111111111111", "positions_angstrom": [[5.763, 5.355, 9.992], [6.033, 1.217, 6.462], [3.886, 8.082, 8.778], [2.979, 3.277, 13.447], [9.41, 4.011, 11.931], [-0.064, 7.34, 15.053], [10.065, 0.708, 9.75], [6.242, 5.464, 12.87], [4.447, 2.524, 8.189], [1.002, 2.716, 5.425], [1.971, 4.018, 12.411], [4.591, 3.648, 13.344], [8.086, 0.843, 8.148], [1.623, 7.971, 10.038], [3.244, 1.565, 8.718], [6.092, 9.52, 7.994], [4.998, 4.167, 10.783], [9.304, 9.105, 8.197], [6.905, 5.936, 6.191], [1.547, 9.244, 6.029], [5.449, 5.414, 8.441], [9.769, 4.477, 8.658], [0.288, 3.91, 7.558], [2.596, 6.413, 6.152], [6.665, -0.022, 12.505], [10.462, 9.365, 5.75], [7.983, 9.721, 10.304], [6.982, 0.121, 7.164], [0.24, 6.27, 12.405], [7.367, 5.195, 10.383], [2.14, 1.703, 6.04], [7.009, 3.095, 11.845], [5.768, 6.952, 12.247], [4.805, 9.402, 8.965], [7.857, 9.764, 6.096], [8.815, 3.366, 9.458], [4.886, 6.491, 15.808], [8.753, 5.523, 7.968], [1.642, 5.239, 5.554], [2.502, 1.214, 11.575], [5.622, 3.816, 6.289], [9.032, 7.354, 6.133], [8.516, 5.862, 6.404], [8.07, 0.298, 13.285], [4.952, 2.414, 6.638], [10.245, 0.567, 11.359], [9.152, 8.893, 6.562], [4.192, 6.049, 6.132], [2.104, 0.169, 5.488], [2.278, 7.878, 5.447], [9.487, 4.816, 5.543], [2.948, 1.992, 10.226], [0.156, 9.485, 11.499], [5.515, 5.344, 6.805], [2.284, 7.912, 8.529], [5.358, 9.528, 10.466], [2.138, 6.531, 7.707], [2.01, 1.713, 7.676], [8.873, 10.362, 9.124], [1.703, 8.884, 11.452], [8.193, 3.821, 10.933], [5.696, 3.991, 12.253], [3.814, 0.082, 8.556], [1.738, 9.137, 7.632], [0.146, 5.153, 9.885], [8.98, 1.071, 12.18], [5.223, 6.675, 10.729], [2.697, 10.142, 11.225], [6.725, 9.434, 11.294], [0.465, 4.179, 5.968], [3.65, 2.209, 5.69], [7.046, 7.927, 11.846], [7.043, 10.042, 23.097], [1.795, 3.031, 23.115], [7.29, 8.316, 19.089], [1.796, 10.036, 23.102], [4.239, 6.528, 23.164], [1.867, 8.086, 19.056], [5.668, 3.031, 21.623], [9.483, 3.035, 23.161], [7.043, 3.038, 23.091], [0.423, 10.036, 21.631], [9.484, 6.538, 23.154], [5.997, 3.03, 19.329], [5.916, 10.08, 19.442], [6.072, 8.205, 17.551], [1.022, 5.065, 17.088], [4.677, 6.617, 17.922], [7.494, 4.727, 19.07], [1.795, 6.538, 23.113], [4.239, 3.026, 23.158], [0.425, 3.037, 21.64], [2.049, 4.807, 18.977], [0.619, 3.172, 19.472], [9.808, 4.786, 21.345], [4.833, 9.896, 17.337], [1.832, 8.284, 21.151], [0.964, 10.019, 19.456], [3.472, 8.395, 17.892], [3.113, 3.097, 19.096], [7.08, 8.285, 21.146], [6.659, 5.464, 15.535], [9.806, 8.287, 21.339], [8.481, 6.729, 18.804], [1.834, 4.788, 21.158], [8.338, 8.286, 22.728], [3.087, 1.278, 22.736], [1.966, 1.449, 19.052], [0.396, 8.276, 17.668], [7.081, 4.794, 21.142], [9.951, 10.124, 17.816], [4.238, 10.028, 23.161], [0.633, 6.417, 19.415], [9.484, 10.036, 23.154], [8.334, 1.286, 22.725], [7.078, 1.287, 21.139], [8.547, 1.706, 17.37], [5.977, 6.591, 19.571], [9.807, 1.289, 21.341], [4.552, 1.279, 21.34], [0.438, 1.442, 17.712], [8.469, 2.856, 19.577], [4.557, 4.782, 21.348], [3.087, 8.278, 22.737], [6.195, 1.013, 17.129], [8.634, 8.131, 15.022], [8.335, 4.786, 22.728], [9.957, 6.33, 17.361], [5.669, 10.032, 21.628], [3.186, 6.441, 19.388], [3.146, 1.707, 12.948], [8.645, 9.241, 16.614], [1.831, 1.291, 21.151], [4.555, 8.28, 21.346], [3.422, 5.038, 17.311], [7.045, 6.537, 23.107], [0.933, 1.523, 11.78], [0.426, 6.537, 21.636], [5.674, 6.532, 21.634], [3.09, 4.779, 22.741], [7.179, 1.334, 19.03], [9.162, 4.465, 17.879], [6.245, 5.15, 17.519], [6.855, 3.49, 15.534], [3.374, 0.666, 17.931], [8.825, 9.4, 13.54], [2.321, 6.131, 14.65], [1.142, 6.994, 13.795], [8.548, 10.045, 19.191], [7.372, 1.891, 16.018], [5.065, 7.929, 14.756], [4.542, 2.927, 17.254], [2.612, 3.43, 15.018], [4.661, 7.692, 13.085], [0.511, 4.678, 11.694], [6.806, 7.445, 14.551], [7.857, 1.078, 14.623], [4.707, 9.448, 15.482], [1.945, 8.212, 12.841], [9.737, 2.822, 18.296], [8.413, 6.221, 16.059], [9.479, 7.173, 10.782], [2.348, 4.972, 15.851]]}, "run_times": ["melt and quench of 2 cells with the learned potential PET-MAD, 64 runs (163 atoms): 2,264 to 5,360 s each on 4 vCPUs (AMD EPYC, Intel Xeon).", "r²SCAN relaxation, 128 runs (163 atoms): 98 to 851 s each on 16 vCPUs (AMD EPYC, Intel Xeon).", "HSE06 single point, 4 runs (163 atoms): 408 to 839 s each on 16 vCPUs (AMD EPYC, Intel Xeon)."]}